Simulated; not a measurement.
{"formula": "K2OsO4", "space_group": "C2/m", "property": "Bader charges", "method": {"name": "r²SCAN, with Bader's analysis of the density", "program": "our DFT code", "known_error": "In our tests on over 100 crystals, our DFT code's and VASP's mean charges of an element differed by 0.01 e in the median, and by about 0.3 e at most, in perchlorates, where our DFT code's match a calculation with all the electrons."}, "notes": ["A Bader charge is not an oxidation state: in a salt it's usually smaller, and in an alloy it also counts how the atoms share the space.", "Our own script averages the atoms' charges, and gives any maximum of the density on a bond between two like atoms of a non-metal or metalloid to those atoms.", "The values leave out spin–orbit coupling.", "The remaining notes are on the crystal's structure and ground state.", "With spin–orbit coupling a gap in r²SCAN is usually too narrow, so it needn't be nearer the real one than the gap without.", "The magnetic orders were compared without spin–orbit coupling, which is strong on Os, and can change which is lowest.", "r²SCAN can choose the wrong magnetic order, or give one to a crystal that really has none."], "caution": "The crystal's structure or ground state is in some doubt; see the notes after the results.", "structure": {"cell": {"a": 12.447, "b": 6.027, "c": 7.526, "beta": 116.05}, "sites": [["K", "4i", 0.012, 0, 0.2365], ["K", "4i", 0.3439, 0, 0.2478], ["Os", "4i", 0.3246, 0, 0.7731], ["O", "4i", 0.1653, 0, 0.6239], ["O", "4i", 0.413, 0, 0.639], ["O", "8j", 0.1423, 0.2567, 0.0744]], "relaxed_in": "r²SCAN", "starting_structure": "a calculated one, made by putting other elements into a structure from the Materials Project or the Crystallography Open Database and relaxing it with the learned potential PET-OMat"}, "values": {"mean_charges_e": {"K": 0.87, "Os": 2.29, "O": -1.01}, "mean_basin_volumes_Å3": {"K": 19.6, "Os": 14.8, "O": 18.1}}, "ground_state": {"method": "r²SCAN", "program": "our DFT code", "energy_above_hull_meV_per_atom": 64, "magnetic_order": "antiferromagnetic", "kind_of_order_is_decided_in_this_method": false}, "notes_on_the_results": {"notes": ["The remaining notes are on the crystal's structure and ground state.", "Started from a learned potential's guess instead, DFT relaxes the crystal into another form, with space group C2/m and 18.02 Å³ per atom, which is 10 meV per atom lower.", "The crystal lies 64 meV per atom above another structure of this formula, one from our own calculations in space group Amm2.", "Without a U, the gap in r²SCAN of a compound with moments on an open d shell can be several times too narrow."]}, "run_times": {"this_property": ["Our DFT code, r²SCAN single point with Bader charges (28 atoms, 108 k-points, spin-polarised): 2.1 min on 16 vCPUs (Intel Xeon)."]}}